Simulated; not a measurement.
{"formula": "YAg6In6", "space_group": "Immm", "property": "relaxed structure and formation energy", "method": {"name": "r²SCAN", "program": "dft", "known_error": "On alloys and other crystals with few anions or none in our tests, it missed measured formation enthalpies by 0.05 eV per atom and volumes by 1.5% on average. Its competing phases and elements may have used any of our builds. Put on one zero, their energies agreed within 0.13 meV per atom in nine of ten, but about one magnetic run in fifty ended in another state."}, "notes": ["A learned potential took the relaxation's first steps, and DFT finished it. No distortion of lower symmetry was looked for, except any that an order of spins or orbitals brings, so the crystal may be unstable against one.", "The hull is built from a list of measured and predicted phases of these elements, in the same method. Most of those were relaxed by a learned potential and then loosely by DFT, which in a few left the potential's cell as it was.", "In our tests the cohesive energies of 22 transition metals missed by 0.4 eV per atom on average, and a compound carries its elements' errors in proportion.", "The states at the Fermi level are averaged over about 0.1 eV.", "A label such as Ag1 counts that element's sites, in the structure's order.", "The formation energy is relative to hcp Y (ferromagnetic in r²SCAN, unlike the real metal; the moments lower that metal by about 40 meV per Y atom), fcc Ag and tetragonal In.", "Our list of phases has no other structure of this formula, so none was compared."], "structure": {"cell": {"a": 5.782, "b": 9.569, "c": 9.771}, "sites": [["Y", "2a", 0, 0, 0], ["Ag", "4h", 0, 0.2618, 0.5], ["Ag", "8k", 0.25, 0.25, 0.25], ["In", "4g", 0, 0.3458, 0], ["In", "4i", 0, 0, 0.3416], ["In", "4j", 0.5, 0, 0.1787]], "relaxed_in": "r²SCAN", "before_relaxation": {"source": "a calculated one from the Alexandria database", "space_group": "Immm", "cell": {"a": 5.863, "b": 9.687, "c": 9.817}, "sites": [["Y", "2a", 0, 0, 0], ["Ag", "4h", 0, 0.2625, 0.5], ["Ag", "8k", 0.25, 0.25, 0.25], ["In", "4g", 0, 0.345, 0], ["In", "4i", 0, 0, 0.3415], ["In", "4j", 0.5, 0, 0.1787]]}}, "values": {"formation_energy_eV_per_atom": -0.2, "energy_above_hull_meV_per_atom": 1, "cohesive_energy_eV_per_atom": 2.95, "band_gap_eV": 0.0, "states_at_fermi_level_per_eV_per_atom": 0.29, "unenhanced_sommerfeld_coefficient_mJ_per_K2_per_mol_of_atoms": 0.69, "density_g_per_cm3": 8.75, "volume_Å3_per_atom": 20.79, "magnetic_order": "none", "dimensions_of_bonding": 3, "is_polar": false, "nearest_neighbours_Å": {"Ag–Ag": 2.84, "Ag–In": 2.87, "In–In": 2.95, "Y–In": 3.31}, "neighbours": {"Y": "8 In (2 at 3.31, 2 at 3.34 and 4 at 3.38 Å) and 12 Ag (4 at 3.68 and 8 at 3.71 Å)", "Ag1": "4 Ag at 2.84 Å, 6 In (2 at 2.87, 2 at 2.94 and 2 at 3.07 Å) and 2 Y at 3.68 Å [distorted icosahedron]", "Ag2": "4 Ag (2 at 2.84 and 2 at 2.89 Å), 6 In (2 at 2.88, 2 at 2.93 and 2 at 2.98 Å) and 2 Y at 3.71 Å [icosahedron]", "In1": "7 In (1 at 2.95, 2 at 3.47 and 4 at 3.60 Å), 6 Ag (4 at 2.98 and 2 at 3.07 Å) and 1 Y at 3.31 Å", "In2": "6 Ag (4 at 2.93 and 2 at 2.94 Å), 7 In (1 at 3.10, 2 at 3.30 and 4 at 3.60 Å) and 1 Y at 3.34 Å", "In3": "6 Ag (2 at 2.87 and 4 at 2.88 Å), 5 In (2 at 3.30, 2 at 3.47 and 1 at 3.49 Å) and 2 Y at 3.38 Å"}, "lowest_mixture_of_other_formulas": [{"formula": "Ag3In", "space_group": "Pmmn", "share_of_atoms": 0.554, "formation_energy_eV_per_atom": -0.054, "structure_is_by_analogy": true}, {"formula": "YIn3", "space_group": "Pm-3m", "share_of_atoms": 0.308, "formation_energy_eV_per_atom": -0.528, "structure_is_from": "the Materials Project"}, {"formula": "AgIn2", "space_group": "Fm-3m", "share_of_atoms": 0.139, "formation_energy_eV_per_atom": -0.066, "structure_is_by_analogy": true}], "energy_above_that_mixture_meV_per_atom": 1}, "notes_on_the_results": {"notes": ["The AgIn₂ in the mixture lies 19 meV per atom below a measured form, which is in space group I4/mcm (COD 1509415).", "The relaxed crystal is itself among the listed phases, one built by analogy with a form of YCu₆In₆.", "No lower state came from starting with parallel or opposed spins."]}, "run_times": {"relaxation_and_ground_state": ["The learned potential PET-MAD, first guess at the structure, which DFT may not use (13 atoms): 14 s on 4 vCPUs (AMD EPYC).", "r²SCAN single point, 4 runs (13 atoms): from 14 s (144 k-points, light settings) to 18 s (32 k-points, spin-polarised) on 4 vCPUs (AMD EPYC), summing to 62 s.", "r²SCAN single point, 7 runs: from 9 s (13 atoms, 144 k-points, spin-polarised, light settings) to 33 s (26 atoms, 80 k-points, spin-polarised, light settings) on 16 vCPUs (AMD EPYC), summing to 2.1 min.", "r²SCAN relaxation, 2 runs (13 atoms): 15 s (160 k-points, 6 steps) and 15 s (360 k-points, 4 steps) on 16 vCPUs (AMD EPYC).", "r²SCAN single point with band energies (13 atoms, 160 k-points, bands at 136 k-points): 18 s on 16 vCPUs (AMD EPYC).", "Together these used 52 vCPU-minutes."]}}